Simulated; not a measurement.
{"formula": "AlAs", "space_group": "F-43m", "property": "a structure, formation energy and energy above competing phases from up to four learned potentials", "method": {"name": "a look by learned potentials, starting from the crystal as relaxed in r²SCAN", "program": "UPET 0.3.1; MACE 0.3.16; ASE 3.30", "run_in": "the learned potential PET-MAD", "as_run": ["Learned potentials relaxed the crystal again, with its symmetry kept, so the structure and all values here come from their relaxations and not from DFT's. They give no moments and no gap. This is PET-MAD's structure."], "in_general": "Up to four learned potentials, and not DFT, relax the crystal, its elements and its likeliest competing phases: PET-MAD 1.6 and PET-OMATPES, which learned r²SCAN, and PET-OMat and MACE-MPA-0, which learned PBE. The first that suits it gives the values. None has dispersion or tells magnetic orders apart. For nine in ten dense, nonmagnetic crystals, volume was within 1% of r²SCAN's, and energy above competing phases within 25 meV per atom. ASE relaxes each structure, and our own scripts compare their energies. A gas is taken as a solid, with a fixed correction to r²SCAN's gas in the potentials that learned that functional."}, "notes": ["potential | learned from | space group | volume (Å³ per atom) | formation energy (eV per atom) | height above the lowest mixture (meV per atom) | height above the formula's lowest other listed structure (meV per atom)", "Fixed settings of the potentials' relaxations of a crystal and its competing phases, unless a run says otherwise: BFGS moves the atoms and the cell together, in steps of up to 0.15 Å, until the forces are under 0.003 eV/Å or ten energies in a row lie within 0.04 meV per atom. It stops after 300 steps, or fewer in a cell of over 20 atoms, and has then settled only if its energy moved by under 2 meV per atom in the last fifth of those steps."], "structure": {"cell": {"a": 5.678}, "sites": [["Al", "4a", 0, 0, 0], ["As", "4c", 0.25, 0.25, 0.25]], "relaxed_in": "r²SCAN", "starting_structure": "a measured one from the Crystallography Open Database"}, "values": {"volume_in_a_learned_potential_at_its_own_relaxed_structure_in_Å³_per_atom": 22.93, "formation_energy_in_a_learned_potential_at_its_own_relaxed_structures_in_eV_per_atom": -0.613, "energy_above_competing_phases_in_a_learned_potential_at_its_own_relaxed_structures_in_meV_per_atom": -613}, "notes_on_the_results": {"notes": ["Learned potentials relaxed the crystal again, with its symmetry kept, so the structure and all values here come from their relaxations and not from DFT's. They give no moments and no gap. This is PET-MAD's structure.", "Relaxed AlAs: space group F-43m, 2 atoms in the primitive cell, 22.93 Å³ per atom, 3.69 g/cm³", "{\"group\": \"F-43m\", \"cell\": {\"a\": 5.682}, \"sites\": [[\"Al\", \"4a\", 0, 0, 0], [\"As\", \"4c\", 0.25, 0.25, 0.25]]}", "Neighbours: Al has 4 As at 2.46 Å [AlAs₄ tetrahedron]. As has 4 Al at 2.46 Å.", "PET-MAD | r²SCAN | F-43m | 22.93 | −0.613 | −613 | −8", "PET-OMATPES | r²SCAN | F-43m | 22.86 | −0.622 | −622 | −5", "PET-OMat | PBE | F-43m | 23.54 | −0.480 | −480 | −3", "MACE-MPA-0 | PBE | F-43m | 23.37 | −0.487 | −487 | 0", "Each potential's energies are on its own scale. It relaxed the elements too, and the listed phase that was likeliest to compete: one other structure of this formula. In PET-MAD the energy above these competing phases is −613 meV per atom, which is the height above the mixture.", "In each potential, the lowest mixture is 50% elemental Al (space group Fm-3m) and 50% elemental As (space group R-3m), by atoms. In each potential, the formula's lowest other listed structure is AlAs (from the Materials Project, space group P6_3mc).", "Relaxing the crystal took 2 steps in PET-MAD, 2 steps in PET-OMATPES (from PET-MAD's result), 2 steps in PET-OMat and 2 steps in MACE-MPA-0."]}, "run_times": {"this_calculation": ["The learned potentials MACE-MPA-0, PET-MAD, PET-OMat and PET-OMATPES, relaxation in each, 6 runs: from 16 s (1 atom) to 41 s (2 atoms) on 4 vCPUs, summing to 2.2 min."]}}